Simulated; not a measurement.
{"formula": "AgHgCl4", "space_group": "P2_1/c", "property": "band gap", "method": {"name": "HSE06, without phonons or spin–orbit coupling, but for the values that name the coupling", "program": "dft", "known_error": "We have no test on such magnets, and in our tests on 44 magnetic insulators of 3d metals HSE06 missed the measured gap by 0.7 eV on average."}, "notes": ["HSE06's band edges were sought on its k-mesh, at points where the ground state's bands lie at or near their edges, and where its own levels pointed to a narrower gap. So a place that symmetry doesn't fix is usually taken from those bands, and is only rough.", "That is with the moments along c, and is only an estimate, since a magnet's band edges may be other states in the two methods.", "Coordinates of k are in the reciprocal axes of the conventional cell.", "The remaining notes are on the crystal's structure and ground state.", "r²SCAN+rVV10 can choose the wrong magnetic order, or give one to a crystal that really has none."], "caution": "The crystal's structure or ground state is in some doubt; see the notes after the results.", "structure": {"cell": {"a": 7.209, "b": 3.711, "c": 12.933, "beta": 118.3}, "sites": [["Ag", "2a", 0, 0, 0], ["Hg", "2d", 0.5, 0, 0.5], ["Cl", "4e", 0.015, 0.0018, 0.3751], ["Cl", "4e", 0.4693, 0.5993, 0.6329]], "relaxed_in": "r²SCAN+rVV10", "starting_structure": "a calculated one from the Alexandria database"}, "values": {"band_gap_eV": 1.3, "gap_type": "indirect", "valence_top_at": "zone-boundary point k = (0.5, 0, 0)", "conduction_bottom_at": "near k = (0.14, 0.27, −0.5)", "least_direct_gap_eV": 1.49, "least_direct_gap_at": "near k = (0.01, 0.32, −0.09)", "band_gap_with_spin_orbit_eV": 1.3, "sizes_of_the_largest_moments_within_atomic_spheres_μB": {"Ag": 0.41, "Cl": 0.25}}, "ground_state": {"method": "r²SCAN+rVV10", "program": "dft", "energy_above_hull_meV_per_atom": 25, "band_gap_eV": 0.36, "band_gap_with_spin_orbit_eV": 0.36, "magnetic_order": "antiferromagnetic"}, "notes_on_the_results": {"notes": ["Spin–orbit coupling doesn't change the gap in r²SCAN+rVV10 on this structure, and so is taken not to change HSE06's.", "The remaining notes are on the crystal's structure and ground state.", "A non-collinear magnetic order, of which none was calculated, is likely to be lower."]}, "run_times": {"this_property": ["HSE06 single point with band energies (12 atoms, 30 k-points, bands at 13 k-points, spin-polarised): 68 s on 16 vCPUs (Intel Xeon)."]}}